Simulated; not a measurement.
{"material": "amorphous Bi₅₇Ta₂₁Hf₁₃Zn₉ oxide", "family": "optical oxide films and glasses", "design": {"base": "Bi", "second": "Ta", "second_percent": 21, "third": "Zn", "third_percent": 9, "fourth": "Hf", "fourth_percent": 13}, "nominal_atomic_percent": {"Bi": 20.88, "Hf": 4.76, "O": 63.37, "Ta": 7.69, "Zn": 3.3}, "method": "One cell of this glass, which learned potentials quenched from the melt and DFT then relaxed. One cell's values scatter about the glass's. Springs kept the hot anions from pairing. So fast a quench leaves more disorder than a real glass has, and the composition may really crystallise or unmix. VASP then calculated the cells in r²SCAN+rVV10 at one k-point, without spin. A cell counts as relaxed if no force is over 0.15 eV/Å. A learned potential proposes how the ions follow a strain or a field, and directions in which it slides are pinned. That can leave one cell's modulus a fifth too high. The moduli are Voigt's averages, an upper bound. Neighbours are counted within 1.32 times the cation's usual distance to its three nearest anions, and their means are over the cations. The mean bond length averages each kind of bond's median. The formation energy is from the elements' crystals and molecules, whose runs had their own cutoff and k-meshes, with no correction. The electrons' responses are plain r²SCAN's. The spectrum is of independent electrons on a finer mesh, with the empty bands raised by HSE06's shift. Tauc's line is fitted where α is 30,000 to 200,000 per cm, and no gap is given where it ends well below the cells' lowest transitions. The index is at 633 nm, from ε∞ in a finite field, with that spectrum's dispersion.", "check_against_measurements": {"summary": "Against measurements on dense films and bulk glasses of oxides and oxynitrides, this method's mean error, and its root-mean-square error in a change, were: density 1% low and 5% (45 cases); Young's modulus 18% low and 21% (29 cases); index 1% high and 3% (34 cases); dielectric constant κ 3% low and 37% (76 cases); Tauc gap 13% low and 23% (31 cases, and 1 with no value). Over amorphous materials of all sorts, they were 1% high and 2% for 50 bond lengths, and 1% high and 13% for 53 coordination numbers. No formation energy or thermal conductivity was compared.", "properties": {"density": {"bar": "met", "least_change_taken_as_resolved": "12%"}, "Young's modulus": {"bar": "missed, with an error in a change of 21% (23% among films), against a bar of 11% and 64% for predicting no change", "least_change_taken_as_resolved": "26%"}, "refractive index": {"bar": "missed, with an error in a change of 4.1% among films, against a bar of 3.5% and 19% for predicting no change", "least_change_taken_as_resolved": "7%"}, "dielectric constant κ": {"bar": "missed, with an error in a change of 37% (45% among films), against a bar of 15% and 90% for predicting no change", "least_change_taken_as_resolved": "57%"}, "Tauc gap": {"bar": "missed, with an error in a change of 23%, against a bar of 9% and 39% for predicting no change", "least_change_taken_as_resolved": "26%"}, "mean bond length": {"bar": "missed, with an error in a change of 2.7% among films, against a bar of 2% and 22% for predicting no change", "least_change_taken_as_resolved": "4%"}, "mean coordination number": {"bar": "missed, with an error in a change of 13% (15% among films), against a bar of 10% and 69% for predicting no change", "least_change_taken_as_resolved": "17%"}}}, "atoms_in_the_cell": {"Bi": 20, "Hf": 4, "O": 62, "Ta": 8, "Zn": 4}, "density_g_per_cm3": 8.759, "youngs_modulus_gpa": 71.703, "mean_coordination": 5.75, "mean_bond_length_angstrom": 2.2, "formation_energy_ev_per_atom": -2.137, "bulk_modulus_gpa": 65.166, "shear_modulus_gpa": 27.23, "failures": [], "structure_from_the_learned_potential": {"cubic_cell_side_angstrom": 11.359, "positions_angstrom": {"Bi": [[8.978, 1.564, 2.581], [10.885, 2.465, 5.478], [2.636, 4.934, 4.079], [3.316, 2.634, 0.292], [1.25, 11.016, 6.39], [3.585, 10.264, 8.828], [10.874, 8.844, 8.422], [4.106, 0.434, 4.635], [5.062, 7.247, 3.043], [6.482, 2.444, 9.24], [9.425, 9.776, 4.585], [10.181, 6.551, 11.029], [10.054, 3.038, 9.331], [6.917, 8.441, 9.774], [1.272, 0.362, 10.647], [5.767, 3.417, 2.973], [3.589, 3.783, 7.434], [2.197, 6.917, 10.372], [8.49, 6.172, 7.758], [0.728, 0.272, 2.853]], "Hf": [[2.92, 7.333, 6.937], [0.312, 3.878, 1.336], [7.513, 2.8, 6.222], [9.01, 5.033, 4.112]], "O": [[6.945, 1.147, 7.306], [10.493, 4.71, 5.584], [4.544, 8.7, 7.158], [3.452, 7.494, 4.731], [3.108, 3.373, 5.435], [9.065, 7.854, 9.325], [7.856, 10.972, 2.961], [7.633, 4.36, 2.657], [3.209, 8.399, 2.12], [5.243, 10.021, 4.84], [7.344, 10.479, 9.06], [10.436, 4.928, 2.631], [6.267, 7.387, 5.048], [8.422, 1.373, 9.579], [4.233, 5.775, 6.936], [8.921, 2.877, 4.583], [1.831, 8.931, 5.965], [6.296, 2.355, 4.676], [9.822, 3.656, 0.089], [9.871, 10.715, 9.256], [9.915, 0.388, 0.707], [8.931, 6.967, 3.706], [5.006, 5.033, 4.075], [10.35, 6.962, 6.976], [4.999, 11.254, 2.297], [4.133, 4.253, 10.332], [1.24, 2.714, 11.226], [5.722, 3.501, 7.276], [2.531, 0.522, 1.273], [11.069, 2.266, 2.57], [5.122, 9.746, 0.335], [4.706, 5.581, 1.41], [7.64, 4.901, 5.75], [6.74, 3.885, 10.94], [9.349, 1.628, 6.891], [7.153, 0.62, 0.46], [3.138, 1.187, 10.012], [0.247, 9.525, 4.008], [10.073, 0.411, 4.1], [9.953, 7.859, 1.316], [0.581, 3.49, 7.349], [7.964, 9.594, 0.233], [2.578, 8.348, 8.676], [7.315, 6.304, 0.419], [0.297, 7.899, 10.269], [6.663, 8.652, 2.355], [10.365, 5.138, 8.773], [2.097, 3.768, 2.295], [1.725, 6.021, 8.404], [2.788, 10.343, 3.41], [7.054, 7.913, 7.592], [1.166, 7.074, 3.29], [5.14, 6.813, 9.961], [1.509, 10.797, 8.603], [0.732, 5.604, 0.278], [3.33, 11.345, 6.657], [9.937, 10.306, 6.672], [1.653, 1.022, 4.572], [8.111, 3.598, 8.359], [1.569, 6.031, 5.954], [2.54, 9.863, 11.065], [7.53, 10.221, 6.284]], "Ta": [[6.08, 8.903, 6.112], [8.678, 11.204, 10.815], [0.255, 5.343, 7.168], [6.622, 10.461, 1.619], [2.016, 8.567, 3.967], [8.457, 11.296, 7.651], [3.552, 10.152, 1.332], [5.502, 5.422, 11.107]], "Zn": [[5.807, 5.549, 5.846], [8.129, 7.529, 1.843], [10.75, 6.947, 2.783], [8.213, 4.501, 0.74]]}}, "structure_relaxed_by_dft": {"cubic_cell_side_angstrom": 11.292, "positions_angstrom": {"Bi": [[8.923, 1.609, 2.592], [10.893, 2.465, 5.388], [2.606, 4.844, 4.083], [3.264, 2.577, 0.271], [1.163, 10.917, 6.27], [3.596, 10.36, 8.623], [10.826, 8.764, 8.364], [4.075, 0.551, 4.6], [5.057, 7.1, 3.012], [6.428, 2.406, 9.201], [9.326, 9.702, 4.536], [10.117, 6.547, 10.989], [10.043, 3.017, 9.259], [6.821, 8.382, 9.749], [1.195, 0.284, 10.557], [5.708, 3.352, 2.914], [3.551, 3.736, 7.475], [2.207, 7.134, 10.414], [8.38, 6.09, 7.767], [0.696, 0.241, 2.783]], "Hf": [[2.912, 7.296, 6.949], [0.327, 3.879, 1.301], [7.482, 2.749, 6.192], [8.962, 5.037, 4.098]], "O": [[6.906, 1.088, 7.251], [10.485, 4.69, 5.494], [4.516, 8.679, 7.114], [3.488, 7.413, 4.685], [3.068, 3.27, 5.436], [8.982, 7.793, 9.291], [7.811, 10.925, 2.996], [7.565, 4.358, 2.649], [3.267, 8.289, 2.108], [5.213, 10.038, 4.862], [7.317, 10.405, 9.03], [10.34, 4.919, 2.576], [6.233, 7.323, 4.973], [8.415, 1.334, 9.486], [4.218, 5.73, 6.962], [8.872, 2.866, 4.543], [1.858, 8.85, 5.922], [6.24, 2.266, 4.651], [9.79, 3.637, 0.102], [9.854, 10.621, 9.207], [9.902, 0.373, 0.707], [8.878, 6.977, 3.724], [4.938, 4.934, 4.084], [10.209, 6.883, 6.891], [4.961, 11.258, 2.303], [4.274, 4.08, 10.09], [1.177, 2.669, 11.096], [5.68, 3.428, 7.258], [2.536, 0.54, 1.217], [11.022, 2.296, 2.613], [5.087, 9.755, 0.313], [4.654, 5.278, 1.37], [7.602, 4.869, 5.743], [6.812, 3.899, 10.793], [9.322, 1.595, 6.822], [7.143, 0.656, 0.477], [3.088, 1.1, 9.896], [0.289, 9.475, 4.014], [10.045, 0.411, 4.081], [9.886, 7.892, 1.347], [0.554, 3.488, 7.342], [7.896, 9.533, 0.265], [2.576, 8.395, 8.642], [7.212, 6.316, 0.397], [0.243, 8.001, 10.299], [6.566, 8.636, 2.371], [10.302, 5.142, 8.771], [2.138, 3.681, 2.216], [1.649, 6.12, 8.377], [2.757, 10.269, 3.33], [6.964, 7.843, 7.553], [1.187, 6.997, 3.252], [4.957, 6.812, 10.001], [1.429, 10.73, 8.501], [0.743, 5.627, 0.314], [3.273, 0.076, 6.631], [9.931, 10.23, 6.636], [1.66, 1.011, 4.492], [8.092, 3.538, 8.249], [1.596, 5.987, 5.928], [2.397, 9.682, 11.118], [7.55, 10.111, 6.225]], "Ta": [[6.053, 8.843, 6.05], [8.643, 11.125, 10.76], [0.244, 5.354, 7.143], [6.571, 10.442, 1.641], [2.043, 8.49, 3.923], [8.453, 11.226, 7.612], [3.519, 10.079, 1.334], [5.463, 5.343, 11.002]], "Zn": [[5.758, 5.496, 5.835], [8.06, 7.553, 1.834], [10.694, 6.934, 2.774], [8.185, 4.499, 0.752]]}}, "run_times": ["melt and quench on the learned potential PET-MAD-S 1.6 (with VASP's single points, to correct its pressure), 6 runs (96 to 104 atoms): 7,603 to 8,565 s each on 4 vCPUs (AMD EPYC).", "r²SCAN+rVV10 relaxation in VASP, 6 runs (96 to 104 atoms): 1,681 to 9,406 s each on 16 vCPUs (AMD EPYC).", "r²SCAN response to a field in VASP, 4 runs (96 to 104 atoms): 2,446 to 8,877 s each on 16 vCPUs (AMD EPYC, Intel Xeon).", "r²SCAN response to a field in VASP (again, by damped steps, as the Born charges had missed their sum rule), with no result, 2 runs: 3,997 to 4,661 s each on 16 vCPUs (AMD EPYC).", "r²SCAN+rVV10 elastic constants in VASP, 6 runs (96 to 104 atoms): 2,183 to 3,356 s each on 16 vCPUs (AMD EPYC).", "HSE06 levels in VASP, 4 runs (96 to 104 atoms): 213 to 556 s each on 16 vCPUs (AMD EPYC).", "r²SCAN optical spectrum in VASP, 4 runs (96 to 104 atoms): 647 to 1,094 s each on 16 vCPUs (AMD EPYC).", "r²SCAN response to a field in VASP (again, by damped steps, as the Born charges had missed their sum rule), 2 runs (96 to 100 atoms): 2,701 to 3,580 s each on 16 vCPUs (AMD EPYC).", "r²SCAN+rVV10 force constants in VASP, 2 runs (96 to 100 atoms): 1,485 to 1,803 s each on 16 vCPUs (AMD EPYC)."]}